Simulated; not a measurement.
{"formula": "TiFeNi6", "space_group": "P4/mmm", "property": "optical response and colour of a metal", "method": {"name": "r²SCAN", "program": "dft", "known_error": "In our tests on 21 metals, its reflectance near 633 nm missed the measured one by 4 percentage points in the median, but by 19 to 28 in copper, TiN and AuAl₂, and in an earlier test by 38 in VN."}, "notes": ["The spectrum is that of independent particles, without local fields or spin–orbit coupling. The free electrons' damping isn't calculated, but taken as 0.1 eV. The transitions between bands are smeared by 0.1 eV, and their lifetimes, which would smooth peaks and dips, are left out.", "A reflectance is a flat surface's at normal incidence, and the colour is that of its mirror reflection in daylight. They and ε are means over polarisations. The film is free-standing and has that mean ε, and the sunlight is AM1.5G. The sphere is far smaller than the wavelength, and a value for a range is a mean over photon energy.", "These are the figures of the magnetic order that is given, and can change much with that order. The plasma energy and colour can be far off if the moments are false.", "The lowest plasmon is taken as the first energy at which ε₁ rises through zero with an ε₂ under 2, or under 5 if that zero is sharp. The strongest peak of energy loss can lie far higher. Over 8 eV ε₁ often grazes zero, so the plasmon can be many eV wide, and another zero could have counted. Its energy hasn't been tested against measurement.", "The remaining notes are on the crystal's structure and ground state.", "r²SCAN puts the magnetic metals Cr, Fe and Co too low in energy beside many of their compounds, so one that has been made can seem unstable, most of all where that element is among its competing phases.", "r²SCAN can give a metal moments that are too large, or that the real one lacks, and can choose the wrong order."], "values": {"unscreened_plasma_energy_of_free_electrons_eV": 3.36, "polarisation_of_plasmon_and_onset": "none, as they are those of the mean ε", "lowest_plasmon_eV": 11.81, "interband_onset_eV": null, "reflectance_percent": {"450 nm": 66, "550 nm": 69, "633 nm": 68, "650 nm": 68}, "permittivity_at_633_nm": {"ε1": -5.1, "ε2": 46}, "interband_ε2": {"0.5 eV": 34, "0.75 eV": 57, "1 eV": 50, "1.25 eV": 50, "1.5 eV": 48, "2 eV": 45, "3 eV": 20, "5 eV": 6.9}, "plasmonic_quality_−ε1/ε2_at_633_nm": 0.11, "colour_CIELAB": {"L*": 86, "a*": -1, "b*": 2, "C*": 2}, "sunlight_absorbed_by_an_opaque_piece_percent": 34, "daylight_through_a_10_nm_film_percent": 10, "width_of_hyperbolic_range_eV": 0.0, "absorption_of_a_small_sphere_in_water_um2_per_um3": {"400 to 700 nm": 8.8, "700 to 1350 nm": 2.5}, "mean_interband_ε2_from_800_to_2500_nm": 50}, "structure": {"cell": {"a": 5.018, "c": 3.536}, "sites": [["Ti", "1a", 0, 0, 0], ["Fe", "1c", 0.5, 0.5, 0], ["Ni", "2f", 0, 0.5, 0], ["Ni", "4k", 0.2528, 0.2528, 0.5]], "relaxed_in": "r²SCAN", "starting_structure": "a calculated one from the Alexandria database"}, "ground_state": {"method": "r²SCAN", "program": "dft", "energy_above_hull_meV_per_atom": 36, "magnetic_order": "ferromagnetic"}, "notes_on_the_results": {"notes": ["The free electrons' plasma energy is 3.36 eV (3.3 across c and 3.4 along c). The mean ε₁ first rises through zero at 0.38 eV, but with an ε₂ of 42 that is too damped to count as a plasmon. The lowest zero that is sharp, or has little loss, is the plasmon at 11.81 eV.", "Up to 8 eV, the mean ε₂ of the transitions between bands has a local peak of 56 at 0.8 eV. It is already over 1 at 0.3 eV, the lowest energy that is looked at, so no onset is given. A clear window, in which it stays under 1 just above the plasmon, is looked for only where the plasmon lies under 5 eV.", "At 633 nm, depending on the polarisation, it reflects 67% across c and 69% along c, a contrast of 2 points.", "The absorption of a small sphere of it in water has no strong, clear peak between 0.5 and 5 eV, but rises to 77 μm² per μm³ by 5 eV. The sphere's plasmon needs ε₁ near −3.5 and a small ε₂.", "From 1.83 eV to 1.88 eV, ε₁ is negative for one polarisation and positive for another. But to count as hyperbolic it has to be larger in size than ε₂ in both, and no such range is 0.05 eV wide. Within that stretch it comes nearest at 1.86 eV, where ε is −1.8 + 48i across c and 2.7 + 54i along c."]}, "run_times": {"this_property": ["r²SCAN single point with independent-particle optics (8 atoms, 980 k-points, 70 empty bands, spin-polarised): 64 min on 4 vCPUs (AMD EPYC)."]}}